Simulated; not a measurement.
{"series": "exchange with a surface group, as the site's atoms change (reaction: BCl₃(g) + H* → BCl₂* + HCl(g); crystal: Si; face: (001)-2×1; cover of the other sites: H)", "what_changes": "the site's atoms", "about": "These values are gathered from the members' own records, and the series may have further members that aren't given here. A pair of members is compared in the methods that have both. The methods disagree on it if two put it in opposite orders, each by more than any stated margin, and it's otherwise too close to tell if one is within that margin. Signs are counted likewise. A percentage is null where the mean size is within the margin. Agreement between methods doesn't show that they're right.", "quantities": [{"quantity": "the barrier from the lowest earlier minimum on the surface to the saddle, in eV", "methods_and_checks": ["Plane-wave PAW DFT on slabs in the DFT code, with no zero-point terms. A learned potential proposed the structures, r²SCAN+rVV10 converged them, and any other method is a single point on those. This sort of step hasn't been checked against measurements. Where 17 of our saddles' energies from the gas were set against experiments, mostly for small molecules on silicon and metals, r²SCAN+rVV10 was off by 0.38 eV on average (70% of their mean size), and too low in 16. On the same structures the error was 0.30 eV (55%) in rev-vdW-DF2, 0.28 eV (51%) in RPBE. RPBE has no dispersion term, so can put a state that dispersion binds, as it does a large adsorbed molecule, far too high. The methods' agreement is therefore also counted without it. A value “on a cluster” is a hybrid's on the slab, corrected to the named method on a cluster that is cut from it, and so isn't independent of that hybrid's."], "members": [{"member": "at a surface Ge atom next to Ge", "r²SCAN+rVV10": 1.37, "CCSD(T) on a cluster": 1.61, "HSE06-D3(BJ)": 1.38, "rev-vdW-DF2": 1.29, "RPBE": 1.64, "ωB97M-V": 1.65}, {"member": "at a surface Ge atom next to Si", "r²SCAN+rVV10": 1.37, "CCSD(T) on a cluster": 1.61, "HSE06-D3(BJ)": 1.38, "rev-vdW-DF2": 1.29, "RPBE": 1.63, "ωB97M-V": 1.65}, {"member": "at a surface Si atom", "r²SCAN+rVV10": 1.45, "CCSD(T) on a cluster": 1.72, "HSE06-D3(BJ)": 1.45, "rev-vdW-DF2": 1.38, "RPBE": 1.75, "ωB97M-V": 1.74}], "agreement": {"margin": 0.03, "all methods but CCSD(T) on a cluster and RPBE": {"on_each_member's_sign": {"agree": 3, "disagree": 0}, "on_each_pair's_order": {"agree": 2, "disagree": 0, "too_close_to_tell": 1}}, "all methods": {"on_each_member's_sign": {"agree": 3, "disagree": 0}, "on_each_pair's_order": {"agree": 2, "disagree": 0, "too_close_to_tell": 1}}, "HSE06-D3(BJ) against r²SCAN+rVV10": {"on_each_member's_sign": {"agree": 3, "disagree": 0}, "on_each_pair's_order": {"agree": 2, "disagree": 0, "too_close_to_tell": 1}, "mean_difference": 0.00667, "mean_absolute_difference_as_percent_of_the_mean_size": 0.5, "mean_absolute_difference_in_changes_between_members_as_percent_of_their_mean_size": 12.5}, "rev-vdW-DF2 against r²SCAN+rVV10": {"on_each_member's_sign": {"agree": 3, "disagree": 0}, "on_each_pair's_order": {"agree": 2, "disagree": 0, "too_close_to_tell": 1}, "mean_difference": -0.0767, "mean_absolute_difference_as_percent_of_the_mean_size": 5.5, "mean_absolute_difference_in_changes_between_members_as_percent_of_their_mean_size": 12.5}, "ωB97M-V against r²SCAN+rVV10": {"on_each_member's_sign": {"agree": 3, "disagree": 0}, "on_each_pair's_order": {"agree": 2, "disagree": 0, "too_close_to_tell": 1}, "mean_difference": 0.283, "mean_absolute_difference_as_percent_of_the_mean_size": 20.3, "mean_absolute_difference_in_changes_between_members_as_percent_of_their_mean_size": 12.5}, "CCSD(T) on a cluster against r²SCAN+rVV10": {"on_each_member's_sign": {"agree": 3, "disagree": 0}, "on_each_pair's_order": {"agree": 2, "disagree": 0, "too_close_to_tell": 1}, "mean_difference": 0.25, "mean_absolute_difference_as_percent_of_the_mean_size": 17.9, "mean_absolute_difference_in_changes_between_members_as_percent_of_their_mean_size": 37.5}, "RPBE against r²SCAN+rVV10": {"on_each_member's_sign": {"agree": 3, "disagree": 0}, "on_each_pair's_order": {"agree": 2, "disagree": 0, "too_close_to_tell": 1}, "mean_difference": 0.277, "mean_absolute_difference_as_percent_of_the_mean_size": 19.8, "mean_absolute_difference_in_changes_between_members_as_percent_of_their_mean_size": 50.0}}}, {"quantity": "the largest rise on the whole way from the reactants to the products, any desorption included, in eV", "methods_and_checks": ["Plane-wave PAW DFT on slabs in the DFT code, with no zero-point terms. A learned potential proposed the structures, r²SCAN+rVV10 converged them, and any other method is a single point on those. This sort of step hasn't been checked against measurements. Where 17 of our saddles' energies from the gas were set against experiments, mostly for small molecules on silicon and metals, r²SCAN+rVV10 was off by 0.38 eV on average (70% of their mean size), and too low in 16. On the same structures the error was 0.30 eV (55%) in rev-vdW-DF2, 0.28 eV (51%) in RPBE. RPBE has no dispersion term, so can put a state that dispersion binds, as it does a large adsorbed molecule, far too high. The methods' agreement is therefore also counted without it. A value “on a cluster” is a hybrid's on the slab, corrected to the named method on a cluster that is cut from it, and so isn't independent of that hybrid's."], "members": [{"member": "at a surface Ge atom next to Ge", "r²SCAN+rVV10": 1.37, "CCSD(T) on a cluster": 1.61, "HSE06-D3(BJ)": 1.38, "rev-vdW-DF2": 1.29, "RPBE": 1.84, "ωB97M-V": 1.65}, {"member": "at a surface Ge atom next to Si", "r²SCAN+rVV10": 1.37, "CCSD(T) on a cluster": 1.61, "HSE06-D3(BJ)": 1.38, "rev-vdW-DF2": 1.29, "RPBE": 1.84, "ωB97M-V": 1.65}, {"member": "at a surface Si atom", "r²SCAN+rVV10": 1.45, "CCSD(T) on a cluster": 1.72, "HSE06-D3(BJ)": 1.45, "rev-vdW-DF2": 1.38, "RPBE": 1.95, "ωB97M-V": 1.74}], "agreement": {"margin": 0.03, "all methods but CCSD(T) on a cluster and RPBE": {"on_each_member's_sign": {"agree": 3, "disagree": 0}, "on_each_pair's_order": {"agree": 2, "disagree": 0, "too_close_to_tell": 1}}, "all methods": {"on_each_member's_sign": {"agree": 3, "disagree": 0}, "on_each_pair's_order": {"agree": 2, "disagree": 0, "too_close_to_tell": 1}}, "HSE06-D3(BJ) against r²SCAN+rVV10": {"on_each_member's_sign": {"agree": 3, "disagree": 0}, "on_each_pair's_order": {"agree": 2, "disagree": 0, "too_close_to_tell": 1}, "mean_difference": 0.00667, "mean_absolute_difference_as_percent_of_the_mean_size": 0.5, "mean_absolute_difference_in_changes_between_members_as_percent_of_their_mean_size": 12.5}, "rev-vdW-DF2 against r²SCAN+rVV10": {"on_each_member's_sign": {"agree": 3, "disagree": 0}, "on_each_pair's_order": {"agree": 2, "disagree": 0, "too_close_to_tell": 1}, "mean_difference": -0.0767, "mean_absolute_difference_as_percent_of_the_mean_size": 5.5, "mean_absolute_difference_in_changes_between_members_as_percent_of_their_mean_size": 12.5}, "ωB97M-V against r²SCAN+rVV10": {"on_each_member's_sign": {"agree": 3, "disagree": 0}, "on_each_pair's_order": {"agree": 2, "disagree": 0, "too_close_to_tell": 1}, "mean_difference": 0.283, "mean_absolute_difference_as_percent_of_the_mean_size": 20.3, "mean_absolute_difference_in_changes_between_members_as_percent_of_their_mean_size": 12.5}, "CCSD(T) on a cluster against r²SCAN+rVV10": {"on_each_member's_sign": {"agree": 3, "disagree": 0}, "on_each_pair's_order": {"agree": 2, "disagree": 0, "too_close_to_tell": 1}, "mean_difference": 0.25, "mean_absolute_difference_as_percent_of_the_mean_size": 17.9, "mean_absolute_difference_in_changes_between_members_as_percent_of_their_mean_size": 37.5}, "RPBE against r²SCAN+rVV10": {"on_each_member's_sign": {"agree": 3, "disagree": 0}, "on_each_pair's_order": {"agree": 2, "disagree": 0, "too_close_to_tell": 1}, "mean_difference": 0.48, "mean_absolute_difference_as_percent_of_the_mean_size": 34.4, "mean_absolute_difference_in_changes_between_members_as_percent_of_their_mean_size": 37.5}}}, {"quantity": "the saddle's energy from the gas, in eV", "methods_and_checks": ["Plane-wave PAW DFT on slabs in the DFT code, with no zero-point terms. A learned potential proposed the structures, r²SCAN+rVV10 converged them, and any other method is a single point on those. This sort of step hasn't been checked against measurements. Where 17 of our saddles' energies from the gas were set against experiments, mostly for small molecules on silicon and metals, r²SCAN+rVV10 was off by 0.38 eV on average (70% of their mean size), and too low in 16. On the same structures the error was 0.30 eV (55%) in rev-vdW-DF2, 0.28 eV (51%) in RPBE. RPBE has no dispersion term, so can put a state that dispersion binds, as it does a large adsorbed molecule, far too high. The methods' agreement is therefore also counted without it. A value “on a cluster” is a hybrid's on the slab, corrected to the named method on a cluster that is cut from it, and so isn't independent of that hybrid's."], "members": [{"member": "at a surface Ge atom next to Ge", "r²SCAN+rVV10": 1.11, "CCSD(T) on a cluster": 1.3, "HSE06-D3(BJ)": 1.03, "rev-vdW-DF2": 1.04, "RPBE": 1.84, "ωB97M-V": 1.33}, {"member": "at a surface Ge atom next to Si", "r²SCAN+rVV10": 1.11, "CCSD(T) on a cluster": 1.3, "HSE06-D3(BJ)": 1.03, "rev-vdW-DF2": 1.04, "RPBE": 1.84, "ωB97M-V": 1.33}, {"member": "at a surface Si atom", "r²SCAN+rVV10": 1.19, "CCSD(T) on a cluster": 1.4, "HSE06-D3(BJ)": 1.1, "rev-vdW-DF2": 1.12, "RPBE": 1.95, "ωB97M-V": 1.42}], "agreement": {"margin": 0.03, "all methods but CCSD(T) on a cluster and RPBE": {"on_each_member's_sign": {"agree": 3, "disagree": 0}, "on_each_pair's_order": {"agree": 2, "disagree": 0, "too_close_to_tell": 1}}, "all methods": {"on_each_member's_sign": {"agree": 3, "disagree": 0}, "on_each_pair's_order": {"agree": 2, "disagree": 0, "too_close_to_tell": 1}}, "HSE06-D3(BJ) against r²SCAN+rVV10": {"on_each_member's_sign": {"agree": 3, "disagree": 0}, "on_each_pair's_order": {"agree": 2, "disagree": 0, "too_close_to_tell": 1}, "mean_difference": -0.0833, "mean_absolute_difference_as_percent_of_the_mean_size": 7.3, "mean_absolute_difference_in_changes_between_members_as_percent_of_their_mean_size": 12.5}, "rev-vdW-DF2 against r²SCAN+rVV10": {"on_each_member's_sign": {"agree": 3, "disagree": 0}, "on_each_pair's_order": {"agree": 2, "disagree": 0, "too_close_to_tell": 1}, "mean_difference": -0.07, "mean_absolute_difference_as_percent_of_the_mean_size": 6.2, "mean_absolute_difference_in_changes_between_members_as_percent_of_their_mean_size": 0.0}, "ωB97M-V against r²SCAN+rVV10": {"on_each_member's_sign": {"agree": 3, "disagree": 0}, "on_each_pair's_order": {"agree": 2, "disagree": 0, "too_close_to_tell": 1}, "mean_difference": 0.223, "mean_absolute_difference_as_percent_of_the_mean_size": 19.6, "mean_absolute_difference_in_changes_between_members_as_percent_of_their_mean_size": 12.5}, "CCSD(T) on a cluster against r²SCAN+rVV10": {"on_each_member's_sign": {"agree": 3, "disagree": 0}, "on_each_pair's_order": {"agree": 2, "disagree": 0, "too_close_to_tell": 1}, "mean_difference": 0.197, "mean_absolute_difference_as_percent_of_the_mean_size": 17.3, "mean_absolute_difference_in_changes_between_members_as_percent_of_their_mean_size": 25.0}, "RPBE against r²SCAN+rVV10": {"on_each_member's_sign": {"agree": 3, "disagree": 0}, "on_each_pair's_order": {"agree": 2, "disagree": 0, "too_close_to_tell": 1}, "mean_difference": 0.74, "mean_absolute_difference_as_percent_of_the_mean_size": 65.1, "mean_absolute_difference_in_changes_between_members_as_percent_of_their_mean_size": 37.5}}}, {"quantity": "the adsorption energy, in eV", "methods_and_checks": ["Plane-wave PAW DFT on slabs in the DFT code, with no zero-point terms. A learned potential proposed the structures, r²SCAN+rVV10 converged them, and any other method is a single point on those. This sort of step hasn't been checked against measurements. Where 17 of our saddles' energies from the gas were set against experiments, mostly for small molecules on silicon and metals, r²SCAN+rVV10 was off by 0.38 eV on average (70% of their mean size), and too low in 16. On the same structures the error was 0.30 eV (55%) in rev-vdW-DF2, 0.28 eV (51%) in RPBE. RPBE has no dispersion term, so can put a state that dispersion binds, as it does a large adsorbed molecule, far too high. The methods' agreement is therefore also counted without it. A value “on a cluster” is a hybrid's on the slab, corrected to the named method on a cluster that is cut from it, and so isn't independent of that hybrid's."], "members": [{"member": "at a surface Ge atom next to Ge", "r²SCAN+rVV10": -0.26, "CCSD(T) on a cluster": -0.31, "HSE06-D3(BJ)": -0.35, "rev-vdW-DF2": -0.25, "RPBE": 0.2, "ωB97M-V": -0.32}, {"member": "at a surface Ge atom next to Si", "r²SCAN+rVV10": -0.25, "CCSD(T) on a cluster": -0.31, "HSE06-D3(BJ)": -0.35, "rev-vdW-DF2": -0.25, "RPBE": 0.21, "ωB97M-V": -0.32}, {"member": "at a surface Si atom", "r²SCAN+rVV10": -0.26, "CCSD(T) on a cluster": -0.31, "HSE06-D3(BJ)": -0.36, "rev-vdW-DF2": -0.26, "RPBE": 0.2, "ωB97M-V": -0.32}], "agreement": {"margin": 0.03, "all methods but CCSD(T) on a cluster and RPBE": {"on_each_member's_sign": {"agree": 3, "disagree": 0}, "on_each_pair's_order": {"agree": 0, "disagree": 0, "too_close_to_tell": 3}}, "all methods": {"on_each_member's_sign": {"agree": 0, "disagree": 3}, "on_each_pair's_order": {"agree": 0, "disagree": 0, "too_close_to_tell": 3}}, "HSE06-D3(BJ) against r²SCAN+rVV10": {"on_each_member's_sign": {"agree": 3, "disagree": 0}, "on_each_pair's_order": {"agree": 0, "disagree": 0, "too_close_to_tell": 3}, "mean_difference": -0.0967, "mean_absolute_difference_as_percent_of_the_mean_size": 37.7, "mean_absolute_difference_in_changes_between_members_as_percent_of_their_mean_size": null}, "rev-vdW-DF2 against r²SCAN+rVV10": {"on_each_member's_sign": {"agree": 3, "disagree": 0}, "on_each_pair's_order": {"agree": 0, "disagree": 0, "too_close_to_tell": 3}, "mean_difference": 0.00333, "mean_absolute_difference_as_percent_of_the_mean_size": 1.3, "mean_absolute_difference_in_changes_between_members_as_percent_of_their_mean_size": null}, "ωB97M-V against r²SCAN+rVV10": {"on_each_member's_sign": {"agree": 3, "disagree": 0}, "on_each_pair's_order": {"agree": 0, "disagree": 0, "too_close_to_tell": 3}, "mean_difference": -0.0633, "mean_absolute_difference_as_percent_of_the_mean_size": 24.7, "mean_absolute_difference_in_changes_between_members_as_percent_of_their_mean_size": null}, "CCSD(T) on a cluster against r²SCAN+rVV10": {"on_each_member's_sign": {"agree": 3, "disagree": 0}, "on_each_pair's_order": {"agree": 0, "disagree": 0, "too_close_to_tell": 3}, "mean_difference": -0.0533, "mean_absolute_difference_as_percent_of_the_mean_size": 20.8, "mean_absolute_difference_in_changes_between_members_as_percent_of_their_mean_size": null}, "RPBE against r²SCAN+rVV10": {"on_each_member's_sign": {"agree": 0, "disagree": 3}, "on_each_pair's_order": {"agree": 0, "disagree": 0, "too_close_to_tell": 3}, "mean_difference": 0.46, "mean_absolute_difference_as_percent_of_the_mean_size": 179.2, "mean_absolute_difference_in_changes_between_members_as_percent_of_their_mean_size": null}}}, {"quantity": "the reaction energy, in eV", "methods_and_checks": ["Plane-wave PAW DFT on slabs in the DFT code, with no zero-point terms. A learned potential proposed the structures, r²SCAN+rVV10 converged them, and any other method is a single point on those. This sort of step hasn't been checked against measurements. Where 17 of our saddles' energies from the gas were set against experiments, mostly for small molecules on silicon and metals, r²SCAN+rVV10 was off by 0.38 eV on average (70% of their mean size), and too low in 16. On the same structures the error was 0.30 eV (55%) in rev-vdW-DF2, 0.28 eV (51%) in RPBE. RPBE has no dispersion term, so can put a state that dispersion binds, as it does a large adsorbed molecule, far too high. The methods' agreement is therefore also counted without it. A value “on a cluster” is a hybrid's on the slab, corrected to the named method on a cluster that is cut from it, and so isn't independent of that hybrid's."], "members": [{"member": "at a surface Ge atom next to Ge", "r²SCAN+rVV10": 0.53, "CCSD(T) on a cluster": 0.41, "HSE06-D3(BJ)": 0.39, "rev-vdW-DF2": 0.48, "RPBE": 0.77, "ωB97M-V": 0.48}, {"member": "at a surface Ge atom next to Si", "r²SCAN+rVV10": 0.53, "CCSD(T) on a cluster": 0.41, "HSE06-D3(BJ)": 0.39, "rev-vdW-DF2": 0.48, "RPBE": 0.78, "ωB97M-V": 0.48}, {"member": "at a surface Si atom", "r²SCAN+rVV10": 0.59, "CCSD(T) on a cluster": 0.49, "HSE06-D3(BJ)": 0.43, "rev-vdW-DF2": 0.53, "RPBE": 0.83, "ωB97M-V": 0.55}], "agreement": {"margin": 0.03, "all methods but CCSD(T) on a cluster and RPBE": {"on_each_member's_sign": {"agree": 3, "disagree": 0}, "on_each_pair's_order": {"agree": 2, "disagree": 0, "too_close_to_tell": 1}}, "all methods": {"on_each_member's_sign": {"agree": 3, "disagree": 0}, "on_each_pair's_order": {"agree": 2, "disagree": 0, "too_close_to_tell": 1}}, "HSE06-D3(BJ) against r²SCAN+rVV10": {"on_each_member's_sign": {"agree": 3, "disagree": 0}, "on_each_pair's_order": {"agree": 2, "disagree": 0, "too_close_to_tell": 1}, "mean_difference": -0.147, "mean_absolute_difference_as_percent_of_the_mean_size": 26.7, "mean_absolute_difference_in_changes_between_members_as_percent_of_their_mean_size": 33.3}, "rev-vdW-DF2 against r²SCAN+rVV10": {"on_each_member's_sign": {"agree": 3, "disagree": 0}, "on_each_pair's_order": {"agree": 2, "disagree": 0, "too_close_to_tell": 1}, "mean_difference": -0.0533, "mean_absolute_difference_as_percent_of_the_mean_size": 9.7, "mean_absolute_difference_in_changes_between_members_as_percent_of_their_mean_size": 16.7}, "ωB97M-V against r²SCAN+rVV10": {"on_each_member's_sign": {"agree": 3, "disagree": 0}, "on_each_pair's_order": {"agree": 2, "disagree": 0, "too_close_to_tell": 1}, "mean_difference": -0.0467, "mean_absolute_difference_as_percent_of_the_mean_size": 8.5, "mean_absolute_difference_in_changes_between_members_as_percent_of_their_mean_size": 16.7}, "CCSD(T) on a cluster against r²SCAN+rVV10": {"on_each_member's_sign": {"agree": 3, "disagree": 0}, "on_each_pair's_order": {"agree": 2, "disagree": 0, "too_close_to_tell": 1}, "mean_difference": -0.113, "mean_absolute_difference_as_percent_of_the_mean_size": 20.6, "mean_absolute_difference_in_changes_between_members_as_percent_of_their_mean_size": 33.3}, "RPBE against r²SCAN+rVV10": {"on_each_member's_sign": {"agree": 3, "disagree": 0}, "on_each_pair's_order": {"agree": 2, "disagree": 0, "too_close_to_tell": 1}, "mean_difference": 0.243, "mean_absolute_difference_as_percent_of_the_mean_size": 44.2, "mean_absolute_difference_in_changes_between_members_as_percent_of_their_mean_size": 16.7}}}]}